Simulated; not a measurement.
{"formula": "NaYTiO4", "space_group": "Pbcm", "property": "lattice thermal conductivity", "of": {"temperature_K": 300}, "method": {"name": "harmonic phonons by finite displacements in r²SCAN", "program": "Our DFT code for the forces and phonopy 4.13 for the interpolation, with our own scripts for the force constants and sums", "known_error": "In our tests of r²SCAN, 11 of 136 crystals with a measured structure had an imaginary mode, and in 7 crystals whose lowest mode was at 20i to 73i cm⁻¹, VASP's lay within 9 cm⁻¹ of it."}, "notes": ["The remaining notes are on the crystal's structure and ground state.", "The gap in r²SCAN is typically 20 to 30% too narrow, by our tests."], "caution": "Some of these results are doubtful; see the notes after them.", "structure": {"cell": {"a": 12.363, "b": 5.375, "c": 5.243}, "sites": [["Na", "4d", 0.0865, 0.0033, 0.25], ["Y", "4d", 0.3937, 0.0248, 0.25], ["Ti", "4d", 0.2366, 0.5089, 0.25], ["O", "4c", 0.2566, 0.25, 0], ["O", "4c", 0.7113, 0.25, 0], ["O", "4d", 0.0969, 0.5482, 0.25], ["O", "4d", 0.4355, 0.4305, 0.25]], "relaxed_in": "r²SCAN", "starting_structure": "a calculated one from the Materials Project"}, "values": {"conductivity_W_per_m_K": null}, "ground_state": {"method": "r²SCAN", "program": "our DFT code", "energy_above_hull_meV_per_atom": 21, "magnetic_order": "none"}, "notes_on_the_results": {"notes": ["No conductivity was calculated, since the Boltzmann equation needs every phonon to be real.", "There are imaginary modes at 4 of the 8 wavevectors that were calculated. The lowest calculated mode is 103i cm⁻¹ at Γ. It has 68% of its kinetic energy on O and 31% on Y, and moves the atoms mostly along c. O moves furthest. So the crystal would distort at 0 K, unless zero-point motion prevents it. Heat can make such a structure stable, which harmonic phonons can't show."]}, "run_times": {"this_property": ["Our DFT code, r²SCAN single point (28 atoms, 64 k-points): 30 s on 4 vCPUs (AMD EPYC).", "Our DFT code, r²SCAN single point, 112 runs: from 15 s (28 atoms, 64 k-points) to 67 s (56 atoms, 32 k-points) on 16 vCPUs, summing to 56 min.", "Our DFT code, r²SCAN DFPT permittivity and Born charges with their ground state (28 atoms, 48 k-points, further k-points of its own for the field's response): 30 s on 16 vCPUs (AMD EPYC).", "phonopy, phonon spectrum and thermal properties from given force constants (28 atoms): 5 s on 4 vCPUs (AMD EPYC).", "phonopy, phonon density of states from given force constants (28 atoms): 2 s on 4 vCPUs (AMD EPYC).", "Together these used 15 vCPU-hours."]}}